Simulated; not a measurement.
{"formula": "Ag3As", "space_group": "I4/mmm", "property": "relaxed structure and formation energy", "method": {"name": "r²SCAN", "program": "dft", "known_error": "On compounds other than oxides and halides in our tests, it missed measured formation enthalpies by 0.06 eV per atom and volumes by 1.6% on average. Its competing phases and elements may have used any of our builds. Put on one zero, their energies agreed within 0.13 meV per atom in nine of ten, but about one magnetic run in fifty ended in another state."}, "notes": ["A learned potential took the relaxation's first steps, and DFT finished it. No distortion of lower symmetry was looked for, except any that an order of spins or orbitals brings, so the crystal may be unstable against one.", "The hull is built from a list of measured and predicted phases of these elements, in the same method. Most of those were relaxed by a learned potential and then loosely by DFT, which in a few left the potential's cell as it was.", "In our tests the cohesive energies of 22 transition metals missed by 0.4 eV per atom on average, and a compound carries its elements' errors in proportion.", "The states at the Fermi level are averaged over about 0.1 eV.", "A label such as Ag1 counts that element's sites, in the structure's order.", "The formation energy is relative to fcc Ag and black As (not its usual form).", "The relaxed crystal is itself among the listed phases, one from the Materials Project."], "structure": {"cell": {"a": 4.138, "c": 8.323}, "sites": [["Ag", "2a", 0, 0, 0], ["Ag", "4d", 0, 0.5, 0.25], ["As", "2b", 0, 0, 0.5]], "relaxed_in": "r²SCAN", "before_relaxation": {"source": "a calculated one from the Alexandria database", "space_group": "I4/mmm", "cell": {"a": 4.175, "c": 8.407}, "sites": [["Ag", "2a", 0, 0, 0], ["Ag", "4d", 0, 0.5, 0.25], ["As", "2b", 0, 0, 0.5]]}}, "values": {"formation_energy_eV_per_atom": 0.102, "energy_above_hull_meV_per_atom": 102, "cohesive_energy_eV_per_atom": 2.77, "band_gap_eV": 0.0, "states_at_fermi_level_per_eV_per_atom": 0.26, "unenhanced_sommerfeld_coefficient_mJ_per_K2_per_mol_of_atoms": 0.61, "density_g_per_cm3": 9.29, "volume_Å3_per_atom": 17.82, "magnetic_order": "none", "dimensions_of_bonding": 3, "is_polar": false, "nearest_neighbours_Å": {"Ag–Ag": 2.93, "Ag–As": 2.93}, "neighbours": {"Ag1": "4 As at 2.93 Å and 8 Ag at 2.93 Å", "Ag2": "8 Ag at 2.93 Å and 4 As at 2.93 Å", "As": "12 Ag at 2.93 Å [AsAg₁₂ cuboctahedron]"}, "lowest_mixture_of_other_formulas": [{"formula": "Ag", "share_of_atoms": 0.75}, {"formula": "As", "share_of_atoms": 0.25}], "energy_above_that_mixture_meV_per_atom": 102}, "notes_on_the_results": {"notes": ["Through its 4 As, Ag1 shares edges with 12 Ag, and corners with 20 Ag (Ag–As–Ag 120 to 180°). Through its 4 As, Ag2 shares edges with 10 Ag, and corners with 24 Ag (Ag–As–Ag 90 to 180°).", "Another structure of this formula, one built by analogy with a form of Ag₃Sb, in space group Pmmn, lies 16 meV per atom below the crystal. That structure has a formation energy of 0.086 eV per atom and 17.8 Å³ per atom, and is listed with 8 atoms in its primitive cell. On its own mesh of k-points, that structure's gap is zero in r²SCAN.", "No lower state came from starting with parallel spins.", "Its electrons could fill whole bands, but these overlap the next by at least 1.49 eV."]}, "run_times": {"relaxation_and_ground_state": ["The learned potential PET-MAD, first guess at the structure, which DFT may not use (4 atoms): 15 s on 4 vCPUs (Intel Xeon).", "r²SCAN single point, 4 runs (4 atoms): from 4 s (432 k-points, light settings) to 7 s (432 k-points, spin-polarised, light settings) on 4 vCPUs (Intel Xeon), summing to 23 s.", "r²SCAN relaxation (4 atoms, 600 k-points, 6 steps): 10 s on 4 vCPUs (Intel Xeon).", "r²SCAN relaxation (4 atoms, 3,200 k-points, 6 steps): 15 s on 16 vCPUs (Intel Xeon).", "r²SCAN single point with band energies (4 atoms, 600 k-points, bands at 278 k-points): 13 s on 4 vCPUs (Intel Xeon).", "Together these used 8.1 vCPU-minutes."]}}